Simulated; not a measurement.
{"formula": "Ca5Pt2Ag", "space_group": "I4/mcm", "property": "orbital make-up of the electronic states", "method": {"name": "r²SCAN, with Löwdin's projections of the states", "program": "our DFT code", "known_error": "In our tests on 61 crystals, our DFT code and VASP agreed within 0.05 eV on a centre and 1 point on a share nine times in ten, but another choice of orbitals often changes a share by 10 to 60% of itself, and typically moves a centre by 0.1 eV, or by 0.3 for an early metal's d and 0.7 for a metal's p."}, "notes": ["Our DFT code projects the states on free atoms' orbitals, made orthogonal by Löwdin's method, and our own script averages over energy, so counts and shares are approximate.", "A shell's centre is the mean energy of the middle 80% of its filled states, over all its element's atoms, and its marks are the means around their 10% and 90% points. Its count includes its share of the bonds, so a formally empty shell has one too.", "Energies are from the Fermi level, and states are counted down to −12 eV. A shell may have gaps between its marks, so its centre is a mean and needn't be a level. Weight in a distant band can pull a mark far out, and the centre too.", "Densities of states are of both spins, and are converged to about 5%, except beside narrow peaks and in dips. Those at the Fermi level are averaged over about 0.1 eV, so beside a steep edge they take in its tail.", "The empty d shell of Ca is projected on for the shares, and not for the counts.", "The d shell of Ca is wide enough to take in part of the neighbours' states, so its weight at the Fermi level can be too high.", "These states are calculated without spin–orbit coupling, which would split Pt 5d."], "caution": "Some of these results are doubtful; see the notes after them.", "structure": {"cell": {"a": 7.762, "c": 14.355}, "sites": [["Ca", "4c", 0, 0, 0], ["Ca", "16l", 0.1679, 0.6679, 0.1346], ["Pt", "8h", 0.3712, 0.8712, 0], ["Ag", "4a", 0, 0, 0.25]], "relaxed_in": "r²SCAN", "starting_structure": "a calculated one from the Alexandria database"}, "values": {"filled_shells": {"Pt 5d": {"electrons_per_atom": 9.5, "centre_eV": -3.08, "lower_mark_eV": -3.8, "upper_mark_eV": -2.2}, "Ag 4d": {"electrons_per_atom": 9.9, "centre_eV": -4.86, "lower_mark_eV": -4.9, "upper_mark_eV": -4.8}}, "states_at_the_fermi_level_per_eV_per_atom": 0.63, "mean_states_per_eV_per_atom_in_ranges_from_the_fermi_level": {"−1.5 to 0 eV": 0.38, "−0.3 to 0 eV": 0.45, "0 to 0.3 eV": 0.52, "0 to 1.5 eV": 0.81}, "shares_at_the_fermi_level_percent": {"Ca 3d": 46, "Pt 5d": 5, "Ag 4d": 1, "the rest": 49}, "states_at_the_fermi_level_per_eV_per_atom_of_its_element": {"Ca 3d": 0.46, "Pt 5d": 0.12, "Ag 4d": 0.026}}, "ground_state": {"method": "r²SCAN", "program": "our DFT code", "energy_above_hull_meV_per_atom": 0, "magnetic_order": "none"}, "notes_on_the_results": {"notes": ["Within 1.5 eV of the Fermi level the density of states, per eV and atom and averaged over about 0.1 eV, is highest (1.60) at +1.45 eV. Within 1.5 eV of the Fermi level it is lowest (0.21) at −1.00 eV.", "The rest of the states lies in shells that aren't named, such as most elements' outer s, or in no orbital, as between the atoms. At the Fermi level it is so large that the named shells are a poor description. Most metals' empty p shells aren't projected on, so their neighbours' counts and shares take in part of that weight."]}, "run_times": {"this_property": ["Our DFT code, r²SCAN single point with density of states, 2 runs (16 atoms, 5×5×5 k-mesh, 10×10×10 k-mesh for the density of states): 38 to 42 s each on 16 vCPUs (AMD EPYC).", "Of these, the runs added for the analysis of the shells (methods run: r²SCAN) used 11 vCPU-minutes.", "Of these, the runs added for the analysis of the Fermi level (methods run: r²SCAN) used 10 vCPU-minutes.", "A calculation may also rest on runs that weren't added for it."]}}